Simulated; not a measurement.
{"formula": "AlVMoO6", "space_group": "P4_2nm", "property": "magnetic ordering temperature, exchange couplings and magnons", "method": {"name": "r²SCAN+U (U = 1 eV on V and 2.7 eV on Mo) fit to collinear orders' energies, with a classical Monte Carlo", "program": "The DFT code and UppASD 6.0.2", "known_error": "On oxides and fluorides with a U it was mostly too low, and came within a quarter of the measured ordering temperature for 7 of 9 in our first test but only 1 of 11 in a second, where it gave 0.1 to 2 times the measured one, and it was far too high for a ferromagnetic iodide."}, "notes": ["The couplings are from the energies of collinear orders, with the relaxed crystal held. 23 runs were made, in cells of up to 36 atoms. The k-meshes have 24 to 75 points.", "The magnons are from linear spin-wave theory without anisotropy.", "The Curie–Weiss temperature is much rougher than an ordering temperature, and can have the wrong sign where couplings compete.", "A coupling's neighbours are the number of such pairs that an atom of its first site has, on average.", "With the same couplings, quantum spins S would have mean-field and Curie–Weiss temperatures (S + 1)/S times as large as these classical ones.", "With a U the couplings and magnons may still be too strong. Classical spins order too low, which can hide that in the temperature.", "The remaining notes are on the crystal's structure and ground state.", "The gap in r²SCAN+U may be too narrow, but a U on Mo or W can also open a gap in a crystal that is really a metal.", "r²SCAN+U can choose the wrong magnetic order, or give one to a crystal that really has none.", "A U can give moments to a compound with one d electron that really has none, as it does the metal SrVO₃, and VO₂, whose ions really pair."], "values": {"neel_temperature_K": 37, "mean_field_temperature_K": 88, "curie_weiss_temperature_K": -34, "model_keeps_the_order": true, "magnon_bandwidth_meV": 56, "fastest_magnon_speed_km_per_s": 14, "slowest_magnon_speed_km_per_s": 6.0, "mean_spins_with_what_they_induce_μB": {"V": 1.0, "Mo": 1.0}, "chief_couplings": [{"pair": "V–Mo", "distance_Å": 2.93, "neighbours": 1, "spins": "opposed", "J_meV": -14.6}, {"pair": "V–Mo", "distance_Å": 3.52, "neighbours": 2, "spins": "parallel", "J_meV": 3.4}, {"pair": "V–Mo", "distance_Å": 3.52, "neighbours": 2, "spins": "parallel", "J_meV": 0.5}, {"pair": "V–Mo", "distance_Å": 5.35, "neighbours": 4, "spins": "opposed", "J_meV": -0.04}, {"pair": "V–Mo", "distance_Å": 6.02, "neighbours": 1, "spins": "opposed", "J_meV": -0.22}, {"pair": "V–Mo", "distance_Å": 7.5, "neighbours": 4, "spins": "opposed", "J_meV": 0.02}, {"pair": "V–V", "distance_Å": 4.47, "neighbours": 4, "spins": "parallel", "J_meV": 0.14}, {"pair": "V–V", "distance_Å": 5.48, "neighbours": 4, "spins": "opposed", "J_meV": -0.1}, {"pair": "V–V", "distance_Å": 5.48, "neighbours": 4, "spins": "opposed", "J_meV": 0.09}, {"pair": "V–V", "distance_Å": 6.32, "neighbours": 2, "spins": "parallel", "J_meV": -0.3}, {"pair": "Mo–Mo", "distance_Å": 4.47, "neighbours": 4, "spins": "parallel", "J_meV": 0.03}, {"pair": "Mo–Mo", "distance_Å": 5.48, "neighbours": 4, "spins": "opposed", "J_meV": -0.24}, {"pair": "Mo–Mo", "distance_Å": 5.48, "neighbours": 4, "spins": "opposed", "J_meV": -0.15}, {"pair": "Mo–Mo", "distance_Å": 6.32, "neighbours": 2, "spins": "parallel", "J_meV": -0.8}]}, "structure": {"cell": {"a": 4.471, "c": 8.946}, "sites": [["Al", "2a", 0, 0, 0], ["V", "2a", 0, 0, 0.3374], ["Mo", "2a", 0, 0, 0.6648], ["O", "4c", 0.1976, 0.1976, 0.1626], ["O", "4c", 0.2016, 0.2016, 0.8382], ["O", "4c", 0.2036, 0.2036, 0.4971]], "relaxed_in": "r²SCAN+U (U = 1 eV on V and 2.7 eV on Mo)", "starting_structure": "a calculated one from the Alexandria database"}, "ground_state": {"method": "r²SCAN+U", "program": "dft", "energy_above_hull_meV_per_atom": 21, "magnetic_order": "antiferromagnetic"}, "notes_on_the_results": {"notes": ["They are fitted to E = −Σ J e·e over pairs of unit vectors, so a positive J favours parallel spins. There are 15 couplings, out to 7.5 Å, which take in those of longer bonds. Of the couplings, 1 is too small to tell from none, and taken as none. The fit has no separate term for 5 bonds within that reach. The fit misses the energies by 0.02 meV per spin, where those energies span 23 meV per spin.", "All of one atom's couplings add up to: V +22.8, Mo +22.8 meV. In such a sum each counts as positive where it favours this order. In the model, parallel spins lie 16 meV per spin above this order, with the structure held.", "In the model this order is stable against every small turn, so no spiral, canting or other order lies lower."]}, "run_times": {"this_property": ["r²SCAN+U single point, 15 runs (spin-polarised): from 24 s (18 atoms, 75 k-points) to 53 s (36 atoms, 36 k-points) on 4 vCPUs (AMD EPYC), summing to 9.2 min.", "r²SCAN+U single point, 8 runs (36 atoms, spin-polarised): from 11 s to 28 s (both of those: 24 k-points) on 16 vCPUs (AMD EPYC), summing to 2.3 min.", "UppASD, classical Heisenberg Monte Carlo temperature scan with the model's ground state and spin waves (4 spins and 56 couplings per cell, supercells of some thousands of spins): 30 s on 16 vCPUs (AMD EPYC).", "Together these used 82 vCPU-minutes."]}}